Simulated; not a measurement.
{"formula": "BaVO3Cl", "space_group": "Pnma", "property": "electric field gradients and quadrupole couplings", "method": {"name": "r²SCAN", "program": "dft", "known_error": "In our tests on 74 crystals, 83 quadrupole couplings of various elements lay typically 10% from the measured ones, and within 25% four times in five, though small ones can be far off."}, "notes": ["The gradients are for atoms at rest. Vzz is the tensor's principal value of largest size. A coupling is the size of eQVzz/h, for the isotope's tabulated quadrupole moment Q (Stone, IAEA, INDC(NDS)-0833, 2021). A site's number counts its element's sites in the structure's order.", "The remaining notes are on the crystal's structure and ground state.", "In our tests on thirteen oxides of pentavalent V, the gap in r²SCAN was from 13% narrower than the measured one to 30% wider, and more often wider."], "caution": "Some of these results are doubtful; see the notes after them.", "values": {"sites": {"Ba": {"Vzz_1e21_V_per_m2": -2.74, "asymmetry": 0.59, "isotope": "137Ba", "quadrupole_coupling_size_MHz": 15.6, "highest_NQR_line_MHz": 8.25}, "V": {"Vzz_1e21_V_per_m2": -1.78, "asymmetry": 0.96, "isotope": "51V", "quadrupole_coupling_size_MHz": 2.24, "highest_NQR_line_MHz": 0.432}, "O1": {"Vzz_1e21_V_per_m2": 0.76, "asymmetry": 0.44, "isotope": "17O", "quadrupole_coupling_size_MHz": 0.471, "highest_NQR_line_MHz": 0.136}, "O2": {"Vzz_1e21_V_per_m2": -3.99, "asymmetry": 0.5, "isotope": "17O", "quadrupole_coupling_size_MHz": 2.47, "highest_NQR_line_MHz": 0.709}, "Cl": {"Vzz_1e21_V_per_m2": -1.24, "asymmetry": 0.66, "Vzz_axis": "along b", "isotope": "35Cl", "quadrupole_coupling_size_MHz": 2.45, "highest_NQR_line_MHz": 1.31}}}, "structure": {"cell": {"a": 10.516, "b": 5.271, "c": 7.387}, "sites": [["Ba", "4c", 0.1958, 0.25, 0.0972], ["V", "4c", 0.0428, 0.25, 0.5485], ["O", "4c", 0.143, 0.25, 0.7142], ["O", "8d", 0.0932, 0.5073, 0.4058], ["Cl", "4c", 0.3956, 0.25, 0.4251]], "relaxed_in": "r²SCAN", "starting_structure": "a calculated one from the Materials Project"}, "ground_state": {"method": "r²SCAN", "program": "dft", "energy_above_hull_meV_per_atom": 0, "magnetic_order": "none"}, "notes_on_the_results": {"notes": ["By Löwdin's projections, Cl's p orbital along the axis of Vzz holds 1.83 electrons, and the two across it 1.83 each on average. These counts move charge from anions to cations, so they compare only between sites with like neighbours, and to about 0.03 electron. In our tests an imbalance of under 0.2 electron followed the gradient poorly.", "Where the asymmetry is near 1, Vzz's sign and axis say little."]}, "run_times": {"this_property": ["r²SCAN single point with electric field gradients (24 atoms, 96 k-points): 11 s on 16 vCPUs (AMD EPYC).", "r²SCAN single point (24 atoms, 96 k-points): 17 s on 16 vCPUs (AMD EPYC).", "Together these used 7.5 vCPU-minutes."]}}